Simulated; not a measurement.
{"formula": "K2Mn2US6", "space_group": "C2/m", "property": "electric field gradients and quadrupole couplings", "method": {"name": "r²SCAN", "program": "dft", "known_error": "In our tests on 74 crystals, none a known magnet or with a U, 83 quadrupole couplings lay typically 10% from the measured ones, but small ones can be far off, and in four salts with nearly degenerate d orbitals Fe's Mössbauer splittings were mostly 1.6 to 3 times too large."}, "notes": ["The gradients are for atoms at rest. Vzz is the tensor's principal value of largest size. A coupling is the size of eQVzz/h, for the isotope's tabulated quadrupole moment Q (Stone, IAEA, INDC(NDS)-0833, 2021). A site's number counts its element's sites in the structure's order.", "Spin–orbit coupling is left out, which can move the gradients at and beside U. In our tests it moved some heavy elements' by next to nothing, and Bi's in Bi₂Se₃ by over half.", "The gradients are those of the magnetic state, whose order, uneven filling of the orbitals or slight distortion can give a site a gradient or an asymmetry that the structure's symmetry forbids. Where it makes a site's atoms differ, the largest is given. An NQR line leaves out the hyperfine field of that order, which would split it.", "The remaining notes are on the crystal's structure and ground state.", "A partly filled 5f shell has several states in r²SCAN, and a calculation can end in one that is up to 0.1 eV per atom above the lowest, with another gap and another ranking of the magnetic orders.", "The ground state's moments on uranium are the spins alone, without the orbital moments that spin–orbit coupling brings. The real moments on uranium, and their order, may be quite different, or they may vanish.", "r²SCAN puts the filled 5f levels of uranium too high and the empty ones too low, which can close a gap, and then makes its magnetic order unreliable.", "r²SCAN can give a metal moments that are too large, or that the real one lacks, and can choose the wrong order."], "caution": "Some of these results are doubtful; see the notes after them.", "structure": {"cell": {"a": 6.596, "b": 10.974, "c": 7.908, "beta": 107.33}, "sites": [["K", "4g", 0, 0.1652, 0], ["Mn", "4h", 0, 0.3314, 0.5], ["U", "2c", 0, 0, 0.5], ["S", "4i", 0.2869, 0, 0.3205], ["S", "8j", 0.2219, 0.1745, 0.6917]], "relaxed_in": "r²SCAN", "starting_structure": "a calculated one from the Alexandria database"}, "values": {"sites": {"K": {"Vzz_1e21_V_per_m2": -2.76, "asymmetry": 0.22, "isotope": "39K", "quadrupole_coupling_size_MHz": 4.03, "highest_NQR_line_MHz": 2.03}, "Mn": {"Vzz_1e21_V_per_m2": 1.44, "asymmetry": 0.45, "Vzz_axis": "towards a neighbouring S", "isotope": "55Mn", "quadrupole_coupling_size_MHz": 11.5, "highest_NQR_line_MHz": 3.31}, "U": {"Vzz_1e21_V_per_m2": null}, "S1": {"Vzz_1e21_V_per_m2": 4.62, "asymmetry": 0.59, "isotope": "33S", "quadrupole_coupling_size_MHz": 7.75, "highest_NQR_line_MHz": 4.1}, "S2": {"Vzz_1e21_V_per_m2": 4.8, "asymmetry": 0.77, "isotope": "33S", "quadrupole_coupling_size_MHz": 8.05, "highest_NQR_line_MHz": 4.4}}}, "ground_state": {"method": "r²SCAN", "program": "dft", "energy_above_hull_meV_per_atom": 3, "magnetic_order": "ferromagnetic", "kind_of_order_is_decided_in_this_method": false}, "notes_on_the_results": {"notes": ["In 10²¹ V/m², Vzz comes out as +10.8 (asymmetry 0.88) at U. That isn't given as a value, since the f shell may be partly filled, and this calculation can't be relied on for which of its orbitals are filled.", "By Löwdin's projections, Mn's d orbitals hold 5.30 electrons, and dxy + dx²−y² − (dxz + dyz)/2 − dz² is −0.06, with z along the axis of Vzz. These counts move charge from anions to cations, so they compare only between sites with like neighbours, and to about 0.03 electron. A positive imbalance makes Vzz more positive, but uneven p orbitals, which aren't counted, often outweigh it.", "At K, S1 and S2, a coarser mesh of k-points may change the gradient by up to a quarter, or by 0.04 × 10²¹ V/m² where it is small.", "Where the asymmetry is near 1, Vzz's sign and axis say little.", "The remaining notes are on the crystal's structure and ground state.", "The magnetic order is undecided, since the lowest states are too close to rank with confidence.", "The ground state's bands, in r²SCAN, touch or overlap only slightly, and that functional can close a real gap."]}, "run_times": {"this_property": ["r²SCAN single point with electric field gradients, 2 runs (11 atoms, spin-polarised): 92 s (360 k-points) and 2.1 min (672 k-points) on 16 vCPUs (Intel Xeon).", "r²SCAN single point (11 atoms, 384 k-points, spin-polarised): 74 s on 16 vCPUs (Intel Xeon).", "Together these used 79 vCPU-minutes."]}}